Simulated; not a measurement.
{"formula": "BaNb2F12", "space_group": "P1", "property": "effective masses", "method": {"name": "r²SCAN without spin–orbit coupling or phonons, as the bare bands' conductivity masses, averaged over each edge's carriers at 300 K", "program": "The DFT code and BoltzTraP2 26.3.1"}, "notes": ["A carrier's mass is the harmonic mean over directions.", "The distance to the next band is the least at one k-point, among the states within 0.1 eV of the edge.", "A density-of-states mass gives the effective density of states at 300 K, and can lie under the conductivity mass where a band isn't parabolic.", "Values are capped at 50 mₑ. A heavier mass is only rough, and the interpolation's noise can make it far too light.", "The remaining notes are on the crystal's structure and ground state.", "The gap of a halide in r²SCAN is typically 25 to 35% too narrow, by our tests."], "caution": "Some of these results are doubtful; see the notes after them.", "values": {"electron_mass_mₑ": "over 50", "electron_masses_by_direction_mₑ": {"at 14° from the normal to the ac plane": 37, "at 14° from a": "over 50", "at 9° from the normal to the ab plane": "over 50"}, "electron_density_of_states_mass_mₑ": 24, "effective_density_of_conduction_states_at_300_K_per_cm3": 2.9e+21, "conduction_bottom_at": "Γ", "distance_to_the_next_conduction_band_eV": 0.05, "hole_mass_mₑ": 25, "hole_masses_by_direction_mₑ": {"at 4° from [1−10]": 12, "at 4° from [110]": 30, "normal to the ab plane": "over 50"}, "hole_density_of_states_mass_mₑ": 20, "effective_density_of_valence_states_at_300_K_per_cm3": 2.2e+21, "valence_top_at": "Γ", "distance_to_the_next_valence_band_eV": 0.02}, "structure": {"cell": {"a": 5.683, "b": 5.68, "c": 8.769, "alpha": 79.09, "beta": 85.63, "gamma": 62.79}, "sites": [["Ba", "1a", 0, 0, 0], ["Nb", "1a", 0.3573, 0.2681, 0.2209], ["Nb", "1a", 0.3333, 0.4605, 0.6364], ["F", "1a", 0.0032, 0.7093, 0.5547], ["F", "1a", 0.124, 0.1261, 0.2978], ["F", "1a", 0.2249, 0.6231, 0.261], ["F", "1a", 0.6496, 0.1953, 0.751], ["F", "1a", 0.4478, 1.0128, 0.0743], ["F", "1a", 0.279, 0.6889, 0.7812], ["F", "1a", 0.3731, 0.2385, 0.4745], ["F", "1a", 0.547, 0.4095, 0.0618], ["F", "1a", 0.5361, 0.5908, 0.5058], ["F", "1a", 0.7065, 0.0223, 0.2833], ["F", "1a", 1.1684, 0.2578, 0.7583], ["F", "1a", 1.0705, 0.4709, 0.0599]], "relaxed_in": "r²SCAN", "starting_structure": "a calculated one from the Open Quantum Materials Database"}, "ground_state": {"method": "r²SCAN", "program": "dft", "energy_above_hull_meV_per_atom": 26, "magnetic_order": "none"}, "notes_on_the_results": {"notes": ["Electrons, whose edge lies at Γ: 36.9 mₑ at 14° from the normal to the ac plane, 110 at 14° from a and 330 at 9° from the normal to the ab plane, with a harmonic mean of 77. Their density-of-states mass, with all bands and valleys, is 23.8 mₑ. At the edge's own wavevector, the next band lies 0.09 eV higher. Among the states within 0.1 eV of the edge, that vertical distance falls to about 0.05 eV.", "Holes, whose edge lies at Γ: 11.9 mₑ at 4° from [1−10], 30.2 at 4° from [110] and 690 normal to the ab plane, with a harmonic mean of 25.3. Their density-of-states mass, with all bands and valleys, is 19.6 mₑ. At the edge's own wavevector, the next band lies 0.07 eV lower. Among the states within 0.1 eV of the edge, that vertical distance falls to about 0.02 eV.", "The remaining notes are on the crystal's structure and ground state.", "The crystal's relaxation moved far from the starting structure."], "on_the_method": {"known_error": "We have no test on bands as narrow as its electrons' and holes', whose masses depend strongly on the functional, and whose real carriers often hop as small polarons."}}, "run_times": {"this_property": ["r²SCAN single point with band energies, 4 runs (15 atoms, 40 k-points): from 17 s (bands at 247 k-points) to 28 s (bands at 320 k-points) on 16 vCPUs (AMD EPYC), summing to 87 s.", "BoltzTraP2, band interpolation and Boltzmann transport (15 atoms, 10 bands, 337 irreducible k-points): 6 s on 4 vCPUs (Intel Xeon).", "Together these used 24 vCPU-minutes."]}}